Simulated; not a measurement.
{"formula": "PbYbCuSe3", "space_group": "Cmcm", "property": "electric field gradients and quadrupole couplings", "method": {"name": "r²SCAN", "program": "dft", "known_error": "In our tests on 74 crystals, none a known magnet or with a U, 83 quadrupole couplings lay typically 10% from the measured ones, but small ones can be far off, and in four salts with nearly degenerate d orbitals Fe's Mössbauer splittings were mostly 1.6 to 3 times too large."}, "notes": ["The gradients are for atoms at rest. Vzz is the tensor's principal value of largest size. A coupling is the size of eQVzz/h, for the isotope's tabulated quadrupole moment Q (Stone, IAEA, INDC(NDS)-0833, 2021). A site's number counts its element's sites in the structure's order.", "Spin–orbit coupling is left out, which can move the gradients at and beside Pb and Yb. In our tests it moved some heavy elements' by next to nothing, and Bi's in Bi₂Se₃ by over half.", "We haven't compared a gradient at Pb with measurement, so the known error doesn't cover it.", "The gradients are those of the magnetic state, whose order, uneven filling of the orbitals or slight distortion can give a site a gradient or an asymmetry that the structure's symmetry forbids. Where it makes a site's atoms differ, the largest is given. An NQR line leaves out the hyperfine field of that order, which would split it.", "The remaining notes are on the crystal's structure and ground state.", "r²SCAN binds trivalent Yb too weakly, by about 0.6 eV for each Yb atom beyond its usual error, and divalent YbCl₂ by 0.4, in our tests against measurement. It also puts Yb's filled 4f levels too high, which narrows the gap of a compound of divalent Yb or closes it.", "r²SCAN can give a metal moments that are too large, or that the real one lacks, and can choose the wrong order."], "caution": "Some of these results are doubtful; see the notes after them.", "structure": {"cell": {"a": 4.014, "b": 13.619, "c": 10.598}, "sites": [["Pb", "4c", 0, 0.2403, 0.25], ["Yb", "4a", 0, 0, 0], ["Cu", "4c", 0, 0.5283, 0.25], ["Se", "4c", 0, 0.9232, 0.25], ["Se", "8f", 0, 0.3608, 0.5691]], "relaxed_in": "r²SCAN", "starting_structure": "a calculated one from the Materials Project"}, "values": {"sites": {"Pb": {"Vzz_1e21_V_per_m2": -9.06, "asymmetry": 0.07}, "Yb": {"Vzz_1e21_V_per_m2": null}, "Cu": {"Vzz_1e21_V_per_m2": -1.59, "asymmetry": 0.44, "Vzz_axis": "along c", "isotope": "63Cu", "quadrupole_coupling_size_MHz": 8.45, "highest_NQR_line_MHz": 4.36}, "Se1": {"Vzz_1e21_V_per_m2": -11.6, "asymmetry": 0.57}, "Se2": {"Vzz_1e21_V_per_m2": 5.94, "asymmetry": 0.23}}}, "ground_state": {"method": "r²SCAN", "program": "dft", "energy_above_hull_meV_per_atom": 13, "magnetic_order": "antiferromagnetic"}, "notes_on_the_results": {"notes": ["In 10²¹ V/m², Vzz comes out as +3.6 (asymmetry 0.26) at Yb. That isn't given as a value, since the f shell may be partly filled, and this calculation can't be relied on for which of its orbitals are filled.", "By Löwdin's projections, Cu's d orbitals hold 9.73 electrons, and dxy + dx²−y² − (dxz + dyz)/2 − dz² is −0.01, with z along the axis of Vzz. These counts move charge from anions to cations, so they compare only between sites with like neighbours, and to about 0.03 electron. A positive imbalance makes Vzz more positive, but uneven p orbitals, which aren't counted, often outweigh it.", "At Pb, Se1 and Se2, a coarser mesh of k-points may change the gradient by up to a quarter, or by 0.04 × 10²¹ V/m² where it is small.", "The remaining notes are on the crystal's structure and ground state.", "In its magnetic order, a distortion shifts atoms by up to 0.04 Å, which is averaged out in the structure that is given.", "With an open 4f shell on Yb, the crystal may really have a gap: in our tests r²SCAN left none in NaYbS₂, to which HSE06 gave 2.2 eV.", "Spin–orbit coupling takes the ground state's density of states at the Fermi level from 0.57 to 0.70 per eV per atom."]}, "run_times": {"this_property": ["r²SCAN single point with electric field gradients, 2 runs (24 atoms, spin-polarised): 5.0 min (144 k-points) and 22 min (320 k-points) on 16 vCPUs (AMD EPYC).", "r²SCAN single point (24 atoms, 144 k-points, spin-polarised): 6.9 min on 16 vCPUs (AMD EPYC).", "Together these used 9.1 vCPU-hours."]}}